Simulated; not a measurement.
{"what": "The least recoil energy that knocks C off a surface, as in sputtering and in the ion step of plasma atomic layer etching", "surface": "diamond(111), with one H on each top C atom", "kick": "It's given to the C atom, along the outward normal.", "series": "Other records change the material, its ending, the modifier, its coverage, the kicked atoms or the angle.", "method": "Born–Oppenheimer molecular dynamics in plane-wave PAW DFT, with r²SCAN in VASP, a cutoff of 400 eV and no dipole correction. It has a shifted 2×2 mesh, Gaussian smearing of 0.08 eV, whose free energy it follows, and the PAW files C and H.", "search": "The kicked atoms are given one common velocity, and the rest start still, at 0 K. Velocity Verlet moves them on VASP's forces, with no thermostat and a time step that keeps each move under about 0.1 Å. As bonds stretch, the electrons are solved again from spin-polarised starts, and a lower state is taken. A trial near the threshold then goes back to about where that state became the lower. The energy that it still gains is added to the outward motion of the kicked atoms and their ligands. A trial ends once the leading atom has turned back, or has come clear, with whatever it carries, by 2.5 Å more than the covalent radii's sum and at least 4 Å, or by 0.8 Å less once it's over the whole slab and pulled by under 0.2 eV/Å. One that does neither in 1.6 ps or 700 steps, or that nears the slab's next image, counts as not leaving. One that is clear counts as leaving if it has energy to spare. That is its kinetic energy along the normal, less the binding that remains and the numerical drift of the total energy, of which a hot molecule, or one with atoms that weren't kicked, is charged only its rise's share. The binding comes from the slab and the fragment calculated apart, each neutral and as it stands. Kicks are tried until one that takes it off and one that doesn't lie within 6%. That assumes that a stronger kick never does less, which can fail where the atom runs into others or can take them with it. Where that seemed likely, a weaker kick was tried too.", "limits": "This is one site and one direction, and counts only the first flight. What leaves is taken to be neutral, and the electrons stay in their lowest state that was found. Their total spin is free to change, which a real flight may be too quick for, and would then cost more. There are no vibrations, which would spread the threshold, and no spin–orbit coupling, which would lower it for a heavy open-shell atom. It isn't the ion energy at which sputtering begins, since an ion passes on only part of its energy, and that has to be turned outwards.", "check_against_measurements": "Three thresholds in r²SCAN were checked against electron-beam damage. A threshold's largest part is the energy to free an atom, which was checked by 24 elements' cohesive energies, without zero-point or spin–orbit terms. In r²SCAN those are a mean of 0.36 eV (6%) off, and the differences between elements 0.51 eV (25%), of which 94% have the right sign. The three thresholds meet the marks that were set beforehand, but those differences miss theirs, of 20%, so a comparison between elemental solids is rough. Graphite's own cohesive energy is 7.58 eV, 2.0% over its sublimation enthalpy at 298 K (CODATA, 1989). Its bonds to other elements weren't checked.", "slab": "C₉₆H₃₂, over 88 Å². The slab was cut from the bulk crystal, with 3 bilayers and an H-capped back. The lowest bilayer and its H are held. Its lattice is r²SCAN+rVV10's, from our DFT code. Its free atoms were relaxed in r²SCAN in VASP, to a largest force of 0.03 eV/Å.", "threshold_in_r²SCAN": {"eV": 25.0, "between_eV": [24.22, 25.55], "found": "where the spare energy vanishes, by interpolation", "the_C_leaves_just_above_it_as": "C", "ratio_to_the_frozen_removal_energy": 1.65}, "the_kicked_atoms": {"about": "In r²SCAN, before the kick. Bonds are judged by distance, up to 1.25 times the covalent radii's sum, but none is counted between a compound's cations, and only one for an H on a non-metal.", "kicked_mass_Da": 12.0, "depth_of_the_C_under_the_highest_atom_Å": 1.59, "bonds_to_the_rest_Å": {"C–C": [1.53, 1.53, 1.53, 1.55]}, "the_slab's_gap_on_these_k_points_eV": 3.46}, "frozen_removal_energy": {"about": "The energy to take the kicked atoms far away with every atom frozen, theirs and the slab's, as single points on the r²SCAN structure. The slab and the free atoms are each neutral, and each the lowest that a few starting spins led to. The other methods start from r²SCAN's electronic states, and only rVV10 has long-range dispersion. Nothing relaxes, so it's more than a desorption energy.", "eV": {"r²SCAN": 15.2, "r²SCAN+rVV10": 15.32, "PBEsol": 16.34, "RPBE": 14.88, "HSE06": 16.01}, "the_methods": "agree that it costs energy", "spread_eV": 1.46, "spread_%_of_r²SCAN's": 9.6, "moments_in_r²SCAN_μB": {"free C": 2, "the slab that is left": 0.0}}, "trials_in_r²SCAN": [{"kick_eV": 21.57, "outcome": "the C turned back", "after_fs": 36, "steps_calculated": 46, "highest_rise_Å": 2.43, "gained_by_changes_of_spin_state_eV": 0.04, "drift_of_the_total_energy_%_of_the_kick": 0.4}, {"kick_eV": 24.22, "outcome": "C comes clear, but would fall back", "after_fs": 178, "steps_calculated": 192, "highest_rise_Å": 4.74, "kinetic_energy_along_the_normal_eV": 0.02, "binding_that_remains_eV": 0.56, "spare_eV": -0.67, "gained_by_changes_of_spin_state_eV": 0.07, "drift_of_the_total_energy_%_of_the_kick": 0.5}, {"kick_eV": 25.55, "outcome": "C leaves", "after_fs": 64, "steps_calculated": 76, "highest_rise_Å": 4.56, "kinetic_energy_along_the_normal_eV": 1.01, "binding_that_remains_eV": 0.44, "spare_eV": 0.47, "gained_by_changes_of_spin_state_eV": 0.05, "drift_of_the_total_energy_%_of_the_kick": 0.4}, {"kick_eV": 26.96, "outcome": "C leaves", "after_fs": 49, "steps_calculated": 70, "highest_rise_Å": 4.54, "kinetic_energy_along_the_normal_eV": 2.25, "binding_that_remains_eV": 0.2, "spare_eV": 2.08, "gained_by_changes_of_spin_state_eV": 0.07, "drift_of_the_total_energy_%_of_the_kick": -0.1}], "the_slowest_flight_that_left": {"about": "In r²SCAN, after the kick of 25.55 eV. The rise, the kinetic energy and the pull are along the normal, for the centre of mass of the kicked atoms with any ligands that hung on them, less any that have broken away. Their moment is that within the PAW spheres, which hold only part of it.", "columns": ["fs", "rise_Å", "kinetic_energy_eV", "the_cell's_potential_energy_eV", "pull_back_eV_per_Å", "moment_μB"], "rows": [[2.73, 0.54, 21.59, 3.85, 11.56, 0.0], [5.81, 1.07, 16.24, 7.71, 9.42, 0.42], [8.79, 1.51, 11.21, 10.62, 12.63, 0.41], [13.24, 2.04, 6.88, 14.33, 7.76, 0.03], [18.89, 2.54, 3.22, 18.13, 6.66, 0.17], [27.67, 3.02, 1.23, 20.17, 1.4, 0.96], [39.54, 3.52, 1.08, 20.42, -0.21, 1.12], [51.78, 4.04, 1.1, 19.09, 0.12, 1.1], [63.2, 4.51, 1.02, 18.16, 0.13, 1.1]], "hardest_pull_eV_per_Å": 12.63, "at_a_rise_of_Å": 1.51, "as_C_comes_clear": {"angle_from_the_normal_deg": 5, "kinetic_energy_of_its_sideways_motion_eV": 0.01, "kinetic_energy_of_the_slab_eV": 6.32, "largest_move_of_an_atom_of_the_slab_Å": 0.27}}, "least_energy_of_a_particle_that_could_give_the_kick": {"about": "By the kinematics of one elastic head-on collision, from the r²SCAN threshold. They hold only for one direct hit from behind the atom, as by an electron that has crossed a thin foil, and aren't thresholds for a plasma's ions.", "an_ion_eV": {"He": 33.3, "Ne": 26.7, "Ar": 35.2, "Kr": 57.0, "Xe": 81.4}, "an_electron_keV": 122.0}, "tests_of_the_method": {"The frozen removal energy in r²SCAN on a Γ-centred 3×3 mesh": {"eV": 15.19, "difference_eV": 0.0, "difference_%": 0.0}}, "structure": {"about": "In Å, with atoms counted from 0.", "cell": [[10.062, 0.0, 0.0], [-5.031, 8.714, 0.0], [0.0, 0.0, 20.8]], "symbols": ["C", "C", "C", "C", "C", "C", "C", "C", "C", "C", "C", "C", "C", "C", "C", "C", "C", "C", "C", "C", "C", "C", "C", "C", "C", "C", "C", "C", "C", "C", "C", "C", "C", "C", "C", "C", "C", "C", "C", "C", "C", "C", "C", "C", "C", "C", "C", "C", "C", "C", "C", "C", "C", "C", "C", "C", "C", "C", "C", "C", "C", "C", "C", "C", "C", "C", "C", "C", "C", "C", "C", "C", "C", "C", "C", "C", "C", "C", "C", "C", "C", "C", "C", "C", "C", "C", "C", "C", "C", "C", "C", "C", "C", "C", "C", "C", "H", "H", "H", "H", "H", "H", "H", "H", "H", "H", "H", "H", "H", "H", "H", "H", "H", "H", "H", "H", "H", "H", "H", "H", "H", "H", "H", "H", "H", "H", "H", "H"], "positions": [[0.0, 7.261, 3.101], [3.773, 0.726, 3.101], [2.515, 2.904, 3.101], [1.258, 5.083, 3.101], [2.515, 7.261, 3.101], [6.288, 0.726, 3.101], [5.031, 2.904, 3.101], [3.773, 5.083, 3.101], [5.031, 7.261, 3.101], [8.804, 0.726, 3.101], [7.546, 2.904, 3.101], [6.288, 5.083, 3.101], [-2.515, 7.261, 3.101], [1.258, 0.726, 3.101], [0.0, 2.904, 3.101], [-1.258, 5.083, 3.101], [-1.258, 6.535, 3.614], [2.515, 0.0, 3.614], [1.258, 2.178, 3.614], [0.0, 4.357, 3.614], [1.258, 6.535, 3.614], [5.031, 0.0, 3.614], [3.773, 2.178, 3.614], [2.515, 4.357, 3.614], [3.773, 6.535, 3.614], [7.546, 0.0, 3.614], [6.288, 2.178, 3.614], [5.031, 4.357, 3.614], [-3.773, 6.535, 3.614], [0.0, 0.0, 3.614], [-1.258, 2.178, 3.614], [-2.515, 4.357, 3.614], [1.258, 6.535, 5.155], [5.031, 0.0, 5.155], [3.773, 2.178, 5.155], [2.515, 4.357, 5.155], [3.773, 6.535, 5.155], [7.546, 0.0, 5.155], [6.288, 2.178, 5.155], [5.031, 4.357, 5.155], [-3.773, 6.535, 5.155], [0.0, 0.0, 5.155], [-1.258, 2.178, 5.155], [-2.516, 4.357, 5.155], [-1.258, 6.535, 5.155], [2.515, 0.0, 5.155], [1.258, 2.178, 5.155], [0.0, 4.357, 5.155], [0.0, 5.809, 5.668], [-1.258, 7.988, 5.668], [2.515, 1.452, 5.668], [1.258, 3.631, 5.668], [2.515, 5.809, 5.668], [1.258, 7.988, 5.668], [5.031, 1.452, 5.667], [3.773, 3.631, 5.667], [5.031, 5.809, 5.668], [3.773, 7.988, 5.668], [7.546, 1.452, 5.668], [6.288, 3.631, 5.667], [-2.516, 5.809, 5.668], [-3.773, 7.988, 5.668], [0.0, 1.452, 5.668], [-1.258, 3.631, 5.667], [2.515, 5.809, 7.215], [1.258, 7.988, 7.215], [5.031, 1.452, 7.215], [3.773, 3.631, 7.215], [5.031, 5.809, 7.215], [3.773, 7.988, 7.215], [7.546, 1.452, 7.215], [6.288, 3.631, 7.215], [-2.516, 5.809, 7.215], [-3.773, 7.988, 7.215], [0.0, 1.452, 7.215], [-1.258, 3.631, 7.215], [0.0, 5.809, 7.215], [-1.258, 7.988, 7.215], [2.515, 1.452, 7.215], [1.257, 3.631, 7.215], [1.258, 5.083, 7.702], [0.0, 7.261, 7.702], [3.773, 0.726, 7.702], [2.515, 2.905, 7.702], [3.773, 5.083, 7.702], [2.515, 7.262, 7.702], [6.288, 0.726, 7.702], [5.03, 2.905, 7.702], [6.288, 5.083, 7.702], [5.031, 7.261, 7.702], [8.804, 0.726, 7.702], [7.546, 2.905, 7.702], [-1.258, 5.083, 7.702], [-2.516, 7.261, 7.702], [1.258, 0.726, 7.702], [0.0, 2.905, 7.702], [0.0, 7.261, 2.0], [3.773, 0.726, 2.0], [2.515, 2.904, 2.0], [1.258, 5.083, 2.0], [2.515, 7.261, 2.0], [6.288, 0.726, 2.0], [5.031, 2.904, 2.0], [3.773, 5.083, 2.0], [5.031, 7.261, 2.0], [8.804, 0.726, 2.0], [7.546, 2.904, 2.0], [6.288, 5.083, 2.0], [-2.515, 7.261, 2.0], [1.258, 0.726, 2.0], [0.0, 2.904, 2.0], [-1.258, 5.083, 2.0], [1.258, 5.083, 8.806], [0.001, 7.261, 8.806], [3.774, 0.726, 8.806], [2.515, 2.905, 8.806], [3.773, 5.083, 8.806], [2.515, 7.261, 8.806], [6.288, 0.726, 8.806], [5.031, 2.905, 8.806], [6.288, 5.083, 8.806], [5.031, 7.261, 8.806], [8.803, 0.726, 8.807], [7.545, 2.905, 8.806], [-1.258, 5.083, 8.806], [-2.516, 7.261, 8.806], [1.258, 0.726, 8.807], [0.0, 2.905, 8.806]], "held_atoms": [0, 1, 2, 3, 4, 5, 6, 7, 8, 9, 10, 11, 12, 13, 14, 15, 16, 17, 18, 19, 20, 21, 22, 23, 24, 25, 26, 27, 28, 29, 30, 31, 96, 97, 98, 99, 100, 101, 102, 103, 104, 105, 106, 107, 108, 109, 110, 111], "kicked_atoms": [65], "direction_of_the_kick": [0, 0, 1], "moves_of_over_0.2_Å_by_the_end_of_the_trial_at_25.55_eV": {"C 32": [-0.01, -0.03, 0.21], "C 37": [0.03, 0.02, 0.21], "C 53": [-0.04, 0.02, 0.27], "C 65": [0.15, -0.09, 4.56], "H 113": [0.15, 0.08, -0.19], "H 118": [0.0, -0.18, -0.19]}}, "run_times": ["r²SCAN relaxation in VASP (128 atoms): 238 s on 32 vCPUs (AMD EPYC).", "single point in VASP (r²SCAN), 7 runs (127 to 128 atoms): 79 to 964 s each on 32 vCPUs (AMD EPYC, Intel Xeon).", "single points of a free atom or molecule in VASP, in several spin states (r²SCAN) (1 atoms): 94 s on 16 vCPUs (AMD EPYC).", "a leg of a r²SCAN trajectory in VASP, 16 runs (128 atoms): 2,290 to 5,484 s each on 32 vCPUs (AMD EPYC, Intel Xeon).", "single points in VASP (r²SCAN, r²SCAN+rVV10, PBEsol, RPBE), 2 runs (127 to 128 atoms): 158 to 316 s each on 32 vCPUs (AMD EPYC).", "single points of a free atom or molecule in VASP, in several spin states (r²SCAN, r²SCAN+rVV10, PBEsol, RPBE) (1 atoms): 43 s on 16 vCPUs (AMD EPYC).", "r²SCAN single point in VASP, with Bader's charges by critic2 (128 atoms): 90 s on 32 vCPUs (Intel Xeon).", "single points in VASP (r²SCAN, HSE06), 2 runs (127 to 128 atoms): 843 to 2,432 s each on 32 vCPUs (AMD EPYC).", "single points of a free atom or molecule in VASP, in several spin states (r²SCAN, HSE06) (1 atoms): 45 s on 16 vCPUs (AMD EPYC)."]}